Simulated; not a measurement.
{"formula": "ZnInAlF6", "space_group": "Imma", "property": "large polarons", "method": {"name": "r²SCAN, by Fröhlich's model and Feynman's solution of it, from the band masses, the Born charges and the vibrations at Γ", "program": "dft", "known_error": "In our tests on six simple semiconductors and halides, the electrons' coupling lay within 20% of the value that follows from measurements in five (listed by Devreese, arXiv:cond-mat/0004497) and was half of it in CuCl (whose measured phonon we took from memory), and holes, edges of d or f bands and compounds of Pb, Bi or Po weren't tested."}, "notes": ["The remaining notes are on the crystal's structure and ground state.", "The gap of a halide in r²SCAN is typically 25 to 35% too narrow, by our tests."], "caution": "Some of these results are doubtful; see the notes after them.", "values": {"electron_frohlich_coupling": null, "electron_polaron_binding_meV": null, "electron_polaron_mass_m_e": null, "hole_frohlich_coupling": null, "hole_polaron_binding_meV": null, "hole_polaron_mass_m_e": null, "mean_longitudinal_polar_phonon_meV": null}, "structure": {"cell": {"a": 7.051, "b": 7.157, "c": 10.034}, "sites": [["Zn", "4a", 0, 0, 0], ["In", "4e", 0, 0.25, 0.6594], ["Al", "4c", 0.25, 0.25, 0.25], ["F", "4e", 0, 0.25, 0.2958], ["F", "4e", 0, 0.25, 0.9063], ["F", "16j", 0.2085, 0.0708, 0.1286]], "relaxed_in": "r²SCAN", "starting_structure": "a calculated one from the Alexandria database"}, "ground_state": {"method": "r²SCAN", "program": "dft", "energy_above_hull_meV_per_atom": 15, "magnetic_order": "none"}, "notes_on_the_results": {"notes": ["A vibration at Γ is imaginary, at 27i cm⁻¹, so the crystal would distort. That vibration's kinetic energy is 64% In and 24% F. The model can't be solved with that vibration. ε∞, which doesn't depend on the vibrations, is 2.62."]}, "run_times": {"this_property": ["r²SCAN DFPT Γ-point phonons, permittivity and Born charges with their ground state (18 atoms, 48 k-points, further k-points of its own for the field's response): 43 s on 16 vCPUs (Intel Xeon).", "r²SCAN single point with band energies, 2 runs (18 atoms, 48 k-points, bands at 98 k-points): 11 to 16 s each on 16 vCPUs (Intel Xeon).", "Together these used 19 vCPU-minutes."]}}